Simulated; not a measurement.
{"formula": "La3Rh3Ga2", "space_group": "Cmcm", "property": "relaxed structure and formation energy", "method": {"name": "r²SCAN", "program": "dft", "known_error": "On alloys and other crystals with few anions or none in our tests, it missed measured formation enthalpies by 0.05 eV per atom and volumes by 1.5% on average. Its competing phases and elements may have used any of our builds. Put on one zero, their energies agreed within 0.13 meV per atom in nine of ten, but about one magnetic run in fifty ended in another state."}, "notes": ["A learned potential took the relaxation's first steps, and DFT finished it. No distortion of lower symmetry was looked for, except any that an order of spins or orbitals brings, so the crystal may be unstable against one.", "The hull is built from a list of measured and predicted phases of these elements, in the same method. Most of those were relaxed by a learned potential and then loosely by DFT, which in a few left the potential's cell as it was.", "In our tests the cohesive energies of 22 transition metals missed by 0.4 eV per atom on average, and a compound carries its elements' errors in proportion.", "The states at the Fermi level are averaged over about 0.1 eV.", "A label such as La1 counts that element's sites, in the structure's order.", "The formation energy is relative to double hcp La, fcc Rh and α-Ga.", "Our list of phases has no other structure of this formula, so none was compared."], "values": {"formation_energy_eV_per_atom": -0.821, "energy_above_hull_meV_per_atom": 44, "cohesive_energy_eV_per_atom": 5.04, "band_gap_eV": 0.0, "states_at_fermi_level_per_eV_per_atom": 0.48, "unenhanced_sommerfeld_coefficient_mJ_per_K2_per_mol_of_atoms": 1.12, "density_g_per_cm3": 8.09, "volume_Å3_per_atom": 22.2, "magnetic_order": "none", "dimensions_of_bonding": 3, "is_polar": false, "nearest_neighbours_Å": {"Rh–Ga": 2.54, "La–Rh": 2.86}, "neighbours": {"La1": "4 Rh (2 at 2.86 and 2 at 3.00 Å), 4 Ga at 3.28 Å and 8 La (2 at 3.83, 4 at 4.04 and 2 at 4.08 Å)", "La2": "6 Rh (2 at 2.99, 2 at 3.11 and 2 at 3.21 Å), 3 Ga at 3.21 Å and 7 La at 3.69 to 4.08 Å [1 more Ga at 3.74 Å]", "Rh1": "2 Ga at 2.69 Å and 6 La (2 at 2.86 and 4 at 3.11 Å)", "Rh2": "3 Ga (2 at 2.54 and 1 at 2.70 Å), 1 Rh at 2.89 Å and 5 La (2 at 2.99, 1 at 3.00 and 2 at 3.21 Å)", "Ga": "4 Rh (2 at 2.54, 1 at 2.69 and 1 at 2.70 Å), 2 Ga at 3.09 Å and 5 La (3 at 3.21 and 2 at 3.28 Å)"}, "lowest_mixture_of_other_formulas": [{"formula": "LaRhGa", "space_group": "Pnma", "share_of_atoms": 0.75, "formation_energy_eV_per_atom": -0.883, "structure_is_by_analogy": true}, {"formula": "LaRh", "space_group": "P6_3/mmc", "share_of_atoms": 0.25, "formation_energy_eV_per_atom": -0.812, "structure_is_from": "Alexandria"}], "energy_above_that_mixture_meV_per_atom": 44}, "structure": {"cell": {"a": 4.077, "b": 12.298, "c": 14.167}, "sites": [["La", "4c", 0, 0.1541, 0.25], ["La", "8f", 0, 0.4208, 0.1106], ["Rh", "4c", 0, 0.8173, 0.25], ["Rh", "8f", 0, 0.1068, 0.0421], ["Ga", "8f", 0, 0.2773, 0.5785]], "relaxed_in": "r²SCAN", "before_relaxation": {"source": "a calculated one from the Alexandria database", "space_group": "Cmcm", "cell": {"a": 4.092, "b": 12.321, "c": 14.236}, "sites": [["La", "4c", 0, 0.1549, 0.25], ["La", "8f", 0, 0.4221, 0.1112], ["Rh", "4c", 0, 0.821, 0.25], ["Rh", "8f", 0, 0.105, 0.0438], ["Ga", "8f", 0, 0.2753, 0.5787]]}}, "notes_on_the_results": {"notes": ["The relaxed crystal is itself among the listed phases, one from Alexandria.", "No lower state came from starting with parallel or opposed spins."]}, "run_times": {"relaxation_and_ground_state": ["The learned potential PET-MAD, first guess at the structure, which DFT may not use (16 atoms): 15 s on 4 vCPUs (AMD EPYC).", "r²SCAN single point, 2 runs (16 atoms): 25 s (96 k-points, light settings) and 51 s (24 k-points, spin-polarised) on 4 vCPUs (AMD EPYC).", "r²SCAN single point, 9 runs: from 13 s (16 atoms, 96 k-points, spin-polarised, light settings) to 56 s (32 atoms, 48 k-points, spin-polarised, light settings) on 16 vCPUs (AMD EPYC), summing to 3.8 min.", "r²SCAN relaxation (16 atoms, 108 k-points, 6 steps): 19 s on 16 vCPUs (AMD EPYC).", "r²SCAN single point with band energies (16 atoms, 180 k-points, bands at 130 k-points): 36 s on 16 vCPUs (AMD EPYC).", "Together these used 81 vCPU-minutes."]}}